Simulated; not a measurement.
{"formula": "LaNi3Si2", "space_group": "P6_3/mmc", "property": "relaxed structure and formation energy", "method": {"name": "r²SCAN", "program": "dft", "known_error": "On alloys and other crystals with few anions or none in our tests, it missed measured formation enthalpies by 0.05 eV per atom and volumes by 1.5% on average. Its competing phases and elements may have used any of our builds. Put on one zero, their energies agreed within 0.13 meV per atom in nine of ten, but about one magnetic run in fifty ended in another state."}, "notes": ["A learned potential took the relaxation's first steps, and DFT finished it. No distortion of lower symmetry was looked for, except any that an order of spins or orbitals brings, so the crystal may be unstable against one.", "The hull is built from a list of measured and predicted phases of these elements, in the same method. Most of those were relaxed by a learned potential and then loosely by DFT, which in a few left the potential's cell as it was.", "In our tests the cohesive energies of 22 transition metals missed by 0.4 eV per atom on average, and a compound carries its elements' errors in proportion.", "The states at the Fermi level are averaged over about 0.1 eV.", "A label such as Ni1 counts that element's sites, in the structure's order.", "The formation energy is relative to double hcp La, ferromagnetic fcc Ni and diamond Si.", "Our list of phases has no other structure of this formula, so none was compared."], "values": {"formation_energy_eV_per_atom": -0.685, "energy_above_hull_meV_per_atom": 29, "cohesive_energy_eV_per_atom": 5.22, "band_gap_eV": 0.0, "states_at_fermi_level_per_eV_per_atom": 0.6, "unenhanced_sommerfeld_coefficient_mJ_per_K2_per_mol_of_atoms": 1.42, "density_g_per_cm3": 6.67, "volume_Å3_per_atom": 15.4, "magnetic_order": "none", "dimensions_of_bonding": 3, "is_polar": false, "nearest_neighbours_Å": {"Ni–Si": 2.29, "Ni–Ni": 2.5, "La–Si": 3.14}, "neighbours": {"La": "6 Si at 3.14 Å, 8 Ni (6 at 3.30 and 2 at 3.42 Å) and 6 La at 3.95 Å", "Ni1": "6 Ni at 2.50 Å, 6 Si at 2.61 Å and 2 La at 3.42 Å", "Ni2": "4 Si (3 at 2.29 and 1 at 2.31 Å), 3 Ni at 2.50 Å and 3 La at 3.30 Å [3 more Ni at 3.08 Å]", "Si": "7 Ni (3 at 2.29, 1 at 2.31 and 3 at 2.61 Å) and 3 La at 3.14 Å"}, "shortest_distances_of_other_pairs_Å": {"Si–Si": 3.41}, "lowest_mixture_of_other_formulas": [{"formula": "LaNi5Si3", "space_group": "Cmcm", "share_of_atoms": 0.6, "formation_energy_eV_per_atom": -0.698, "structure_is_from": "Alexandria"}, {"formula": "La2Ni3Si2", "space_group": "P2_1/c", "share_of_atoms": 0.233, "formation_energy_eV_per_atom": -0.709}, {"formula": "LaNi2Si2", "space_group": "I4/mmm", "share_of_atoms": 0.167, "formation_energy_eV_per_atom": -0.778, "structure_is_from": "the Materials Project"}], "energy_above_that_mixture_meV_per_atom": 29}, "structure": {"cell": {"a": 3.947, "c": 13.699}, "sites": [["La", "2b", 0, 0, 0.25], ["Ni", "2a", 0, 0, 0], ["Ni", "4f", "1/3", "2/3", 0.0755], ["Si", "4f", "1/3", "2/3", 0.5928]], "relaxed_in": "r²SCAN", "before_relaxation": {"source": "a calculated one from the Alexandria database", "space_group": "P6_3/mmc", "cell": {"a": 3.984, "c": 13.631}, "sites": [["La", "2b", 0, 0, 0.25], ["Ni", "2a", 0, 0, 0], ["Ni", "4f", "1/3", "2/3", 0.0778], ["Si", "4f", "1/3", "2/3", 0.594]]}}, "notes_on_the_results": {"notes": ["The relaxed crystal is itself among the listed phases, one from Alexandria.", "No lower state came from starting with parallel or opposed spins."]}, "run_times": {"relaxation_and_ground_state": ["The learned potential PET-OMat, first guess at the structure, which DFT may not use (12 atoms): 9 s on 4 vCPUs (Intel Xeon).", "r²SCAN single point, 12 runs (12 atoms): from 5 s (300 k-points, light settings) to 66 s (243 k-points, spin-polarised, light settings) on 4 vCPUs, summing to 4.4 min.", "r²SCAN single point (24 atoms, 150 k-points, spin-polarised, light settings): 10 s on 16 vCPUs (AMD EPYC).", "r²SCAN relaxation (12 atoms, 300 k-points, 6 steps): 15 s on 4 vCPUs (Intel Xeon 6975P-C).", "r²SCAN single point with band energies (12 atoms, 300 k-points, bands at 123 k-points): 16 s on 4 vCPUs (AMD EPYC 9R45).", "Together these used 23 vCPU-minutes."]}}